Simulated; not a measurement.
{"formula": "Ca2RuGaN", "space_group": "P4/mmm", "property": "electric field gradients and quadrupole couplings", "method": {"name": "r²SCAN", "program": "dft", "known_error": "In our tests on 74 crystals, 83 quadrupole couplings of various elements lay typically 10% from the measured ones, and within 25% four times in five, though small ones can be far off."}, "notes": ["The gradients are for atoms at rest. Vzz is the tensor's principal value of largest size. A coupling is the size of eQVzz/h, for the isotope's tabulated quadrupole moment Q (Stone, IAEA, INDC(NDS)-0833, 2021)."], "caution": "Some of these results are doubtful; see the notes after them.", "structure": {"cell": {"a": 4.951, "c": 3.799}, "sites": [["Ca", "2e", 0, 0.5, 0.5], ["Ru", "1a", 0, 0, 0], ["Ga", "1c", 0.5, 0.5, 0], ["N", "1b", 0, 0, 0.5]], "relaxed_in": "r²SCAN", "starting_structure": "a calculated one from the Alexandria database"}, "values": {"sites": {"Ca": {"Vzz_1e21_V_per_m2": -3.91, "asymmetry": 0.88, "isotope": "43Ca", "quadrupole_coupling_size_MHz": 3.86, "highest_NQR_line_MHz": 0.758}, "Ru": {"Vzz_1e21_V_per_m2": -16.5, "asymmetry": 0.0, "isotope": "101Ru", "quadrupole_coupling_size_MHz": 184, "highest_NQR_line_MHz": 55.1}, "Ga": {"Vzz_1e21_V_per_m2": -3.37, "asymmetry": 0.0, "Vzz_axis": "along c", "isotope": "69Ga", "quadrupole_coupling_size_MHz": 13.9, "highest_NQR_line_MHz": 6.96}, "N": {"Vzz_1e21_V_per_m2": -4.46, "asymmetry": 0.0, "isotope": "14N", "quadrupole_coupling_size_MHz": 2.2, "highest_NQR_line_MHz": 1.65}}}, "ground_state": {"method": "r²SCAN", "program": "dft", "energy_above_hull_meV_per_atom": 105, "magnetic_order": "none"}, "notes_on_the_results": {"notes": ["By Löwdin's projections, Ga's p orbital along the axis of Vzz holds 0.79 electrons, and the two across it 0.75 each on average. These counts move charge from anions to cations, so they compare only between sites with like neighbours, and to about 0.03 electron. In our tests an imbalance of under 0.2 electron followed the gradient poorly.", "At Ca, Ru and N, a coarser mesh of k-points may change the gradient by up to a quarter, or by 0.04 × 10²¹ V/m² where it is small.", "Where the asymmetry is near 1, Vzz's sign and axis say little."]}, "run_times": {"this_property": ["r²SCAN single point with electric field gradients, 2 runs (5 atoms): 14 s (1,944 k-points) and 27 s (4,312 k-points) on 4 vCPUs (AMD EPYC).", "r²SCAN single point (5 atoms, 882 k-points): 11 s on 4 vCPUs (AMD EPYC).", "Together these used 3.5 vCPU-minutes."]}}